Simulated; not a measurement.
{"material": "amorphous SiO₂/largely crystalline HfO₂ with an oxide layer of 75% Sr and 25% Ti", "family": "dipole layers between amorphous silica and largely crystalline hafnia", "design": {"dopant": "Ti", "codopant": "Sr", "share": 75}, "added_cations_1e14_per_cm2": {"Sr": 5.44, "Ti": 1.81}, "method": "Learned potentials made this structure. NEP89 quenched the two films, and PET-MAD relaxed them, and then, with every mass set to 25 u, melted the middle of the stack at 5000 K, held it at 3200 K for 4.5 ps, cooled it to 1400 K in 9 ps and then to 100 K, and relaxed it. r²SCAN at 500 eV (PAW, Γ point, dipole correction) then relaxed it for up to 12 steps, towards 0.12 eV/Å. Atoms tagged 0 stayed where the potentials put them, and those tagged 2 moved as one body. The undoped stacks' and crystalline oxides' values were calculated beforehand in the DFT code, with the same PAW files. A threshold shift is the vacuum step of a blank, which is the same stack with a layer of HfO₂, less this stack's.", "check_against_measurements": "This method missed its check: for six elements, differences between mean shifts were 0.32 V off, where 0.25 was allowed and predicting no change gives 0.44. That supports a large change's direction, and not its size. The other quantities are unchecked. Measured with Sr alone, in other stacks: the most negative of five caps of unknown dose (Kirsch et al., Applied Physics Letters, 2008), whose shifts were 0.25 to 0.6 V in size (Sivasubramani et al., VLSI Symposium 2007). Measured with Ti alone, in other stacks: about +0.25 V for 1 nm of its oxide (Maeng et al., Applied Physics Letters 96, 082905, 2010).", "limits": "There is no silicon channel, gate metal or fixed charge, and the layer was put at the interface by hand. The potentials have no explicit long-range electrostatics. PET-MAD's energies favour large dipoles more than r²SCAN's do, so it probably exaggerates differences between layers. The slab's free faces can set its gap. The melt's height is fixed by an assumed volume for each oxide, which the added thickness mostly repeats.", "note": "This is one small glass. Its step scatters from glass to glass by 0.6 to 1.2 V, depending on the layer, so only the mean of many is a prediction. A state's shares are as the DFT code divides it among the atoms, and another division would give other shares.", "zero_of_the_shifts": "The blank only adds HfO₂ to HfO₂, which should shift nothing, yet its vacuum step lies 0.26 ± 0.05 V from that of the stack with no layer, for an unknown cause. So the zero of these shifts is unsure by about that much, and those from the blank were mostly more negative than the measured ones.", "threshold_shift_of_all_cells_V": {"mean": -0.927, "standard_error": 0.08, "cells": 128, "mean_from_the_stack_with_no_layer": -0.662}, "r2SCAN": {"vacuum_step_hafnia_less_silica_eV": 0.245, "slab_gap_eV": 3.55, "highest_filled_state_shares": {"O": 0.95, "Si": 0.0, "Hf": 0.04, "Sr": 0.0, "Ti": 0.0}, "lowest_empty_state_shares": {"O": 0.27, "Si": 0.0, "Hf": 0.09, "Sr": 0.02, "Ti": 0.62}, "threshold_shift_V": -1.66, "largest_force_left_eV_per_angstrom": 0.107, "dopants": {"Sr": {"effective_coordination_number": 5.2, "oxygen_bond_angstrom": 2.518, "share_of_its_oxygens_on_Si": 0.32, "share_of_its_oxygens_on_Hf": 0.59}, "Ti": {"effective_coordination_number": 4.02, "oxygen_bond_angstrom": 1.851, "share_of_its_oxygens_on_Si": 0.11, "share_of_its_oxygens_on_Hf": 0.67}}, "Si_O_Si_bridges": 45, "oxygens_on_one_Si": 6, "O_O_bonds": 0}, "structure_from_the_learned_potentials": {"cell_angstrom": [10.5, 10.5, 29.0], "elements": "O O O O O Si Si O Si Si Si O Si Si O O O Si O Si Si O O Si Si Si O O O O O Si O O O O O O O O Si O O O Si O O O O O O O O Si O O O Si Si O Si Si Si O Si O Si O O O O O Hf O O O Hf O Hf O O O O O O O Hf O O O Hf Hf O O O O Hf O O O O O O Hf Hf O Hf O Hf O O Hf O O Hf Hf O O Hf O Hf O Hf O Hf O Hf O O Hf O Hf O O Hf O O O O O O O Hf Hf O O O Sr Sr O O Ti Sr Sr Ti Sr O O Sr O O O", "tags": "101011000000111100101101001100010011001110100001010111001011010010110110211222221212112212212221212111111112222111222112211211122212121221211211111111111111111111", "positions_angstrom": [[10.094, 7.52, 10.861], [6.463, 9.793, 5.244], [8.362, 6.111, 12.194], [7.145, 3.904, 5.624], [7.241, 2.796, 12.426], [9.372, 0.804, 9.005], [5.062, 9.721, 6.082], [4.737, 3.018, 6.168], [2.286, 0.317, 6.161], [1.471, 7.931, 7.43], [6.609, 5.971, 8.517], [3.157, 4.156, 7.898], [1.83, 4.59, 12.231], [9.758, 5.989, 11.375], [1.277, 8.163, 9.015], [5.876, 5.064, 12.33], [5.326, 6.929, 8.142], [5.747, 4.28, 6.359], [2.811, 4.956, 13.442], [3.699, 2.698, 7.357], [0.462, 8.758, 10.257], [4.856, 2.823, 11.062], [3.79, 0.089, 5.525], [5.789, 3.393, 12.307], [8.681, 3.822, 6.192], [6.807, 9.943, 8.511], [9.977, 10.05, 9.894], [4.162, 8.983, 11.794], [4.597, 8.189, 5.972], [6.177, 4.528, 7.91], [0.676, 4.201, 8.536], [3.902, 1.996, 10.056], [8.748, 3.639, 7.812], [8.982, 10.395, 5.304], [0.433, 5.465, 12.346], [6.826, 5.923, 10.07], [1.889, 9.407, 6.873], [8.011, 6.479, 7.796], [9.704, 2.224, 9.765], [7.74, 0.683, 9.059], [2.143, 4.074, 9.231], [4.516, 2.015, 8.576], [4.932, 3.067, 13.633], [9.978, 0.842, 7.521], [9.97, 1.032, 5.905], [5.452, 10.163, 7.621], [8.366, 7.775, 5.482], [2.403, 2.594, 9.844], [2.732, 6.909, 7.178], [1.549, 9.349, 11.313], [0.962, 0.732, 5.297], [2.759, 0.584, 12.877], [3.604, 0.458, 10.417], [1.693, 1.768, 13.462], [9.45, 2.54, 5.545], [2.49, 1.681, 7.035], [6.256, 7.601, 12.047], [7.912, 9.303, 5.822], [5.797, 9.087, 11.472], [6.309, 9.185, 9.892], [9.066, 6.73, 6.536], [6.845, 6.149, 11.641], [4.341, 6.862, 6.833], [4.889, 5.607, 5.928], [2.973, 10.07, 11.598], [9.337, 5.275, 5.854], [9.728, 3.746, 9.1], [6.402, 10.225, 12.39], [0.046, 7.358, 6.866], [2.267, 4.947, 10.626], [9.424, 4.882, 10.213], [7.828, 9.237, 7.456], [9.558, 9.378, 22.216], [4.044, 5.837, 20.046], [8.948, 4.494, 17.973], [0.171, 0.628, 21.937], [6.89, 7.628, 23.307], [5.738, 2.378, 23.747], [4.299, 2.376, 22.227], [2.93, 9.37, 23.689], [1.526, 9.377, 19.728], [0.486, 5.878, 23.752], [9.989, 2.223, 16.339], [5.739, 5.881, 23.747], [3.978, 9.349, 20.098], [0.065, 9.59, 16.171], [6.89, 4.129, 23.312], [2.929, 5.873, 23.7], [6.717, 6.019, 19.52], [0.172, 4.126, 21.94], [9.555, 2.378, 22.219], [2.641, 7.684, 19.658], [2.893, 0.626, 21.742], [5.418, 4.126, 21.931], [2.93, 2.369, 23.706], [4.998, 2.58, 16.118], [9.557, 5.878, 22.215], [1.236, 0.672, 18.07], [0.486, 2.376, 23.756], [6.46, 4.302, 17.746], [9.198, 2.523, 19.935], [0.279, 1.014, 13.71], [9.441, 9.079, 20.001], [3.772, 3.793, 15.075], [0.026, 5.873, 18.581], [4.162, 5.585, 15.91], [0.099, 9.47, 18.261], [5.42, 7.624, 21.921], [4.301, 5.874, 22.226], [2.896, 7.614, 21.741], [8.177, 2.382, 23.684], [7.915, 7.718, 19.674], [6.642, 1.069, 17.751], [3.785, 4.072, 18.088], [1.638, 7.624, 23.326], [1.637, 4.123, 23.332], [8.146, 4.128, 21.728], [1.472, 2.349, 19.882], [4.911, 5.796, 18.147], [8.146, 0.632, 21.727], [6.887, 0.629, 23.31], [9.263, 5.868, 20.154], [2.71, 0.616, 19.608], [8.177, 9.379, 23.677], [2.539, 4.078, 19.68], [3.918, 0.812, 18.044], [7.698, 0.758, 19.469], [2.894, 4.116, 21.748], [0.487, 9.376, 23.754], [4.303, 9.374, 22.218], [1.025, 4.159, 18.134], [1.639, 0.624, 23.328], [1.465, 2.98, 12.38], [0.174, 7.629, 21.932], [7.748, 4.19, 19.641], [5.738, 9.378, 23.74], [8.178, 5.882, 23.679], [1.503, 5.905, 19.963], [8.148, 7.626, 21.725], [6.878, 9.382, 19.482], [6.616, 2.534, 19.775], [5.416, 0.628, 21.925], [0.043, 2.303, 18.349], [5.126, 2.389, 18.208], [6.287, 7.029, 17.111], [8.903, 7.193, 17.892], [1.06, 7.544, 17.975], [2.533, 7.636, 15.869], [8.524, 0.916, 12.335], [9.233, 0.544, 18.25], [3.732, 7.458, 17.992], [9.942, 0.651, 15.421], [7.568, 2.882, 15.788], [5.783, 6.961, 14.664], [7.696, 5.829, 17.102], [5.275, 9.372, 17.661], [2.38, 2.326, 14.802], [4.474, 8.883, 15.312], [4.966, 0.509, 14.397], [7.77, 5.444, 15.432], [3.998, 2.404, 20.087], [8.28, 0.675, 14.802]]}, "structure_after_r2SCAN": {"cell_angstrom": [10.5, 10.5, 29.0], "elements": "O O O O O Si Si O Si Si Si O Si Si O O O Si O Si Si O O Si Si Si O O O O O Si O O O O O O O O Si O O O Si O O O O O O O O Si O O O Si Si O Si Si Si O Si O Si O O O O O Hf O O O Hf O Hf O O O O O O O Hf O O O Hf Hf O O O O Hf O O O O O O Hf Hf O Hf O Hf O O Hf O O Hf Hf O O Hf O Hf O Hf O Hf O Hf O O Hf O Hf O O Hf O O O O O O O Hf Hf O O O Sr Sr O O Ti Sr Sr Ti Sr O O Sr O O O", "tags": "101011000000111100101101001100010011001110100001010111001011010010110110211222221212112212212221212111111112222111222112211211122212121221211211111111111111111111", "positions_angstrom": [[10.032, 7.501, 10.832], [6.463, 9.793, 5.244], [8.327, 6.076, 12.197], [7.145, 3.904, 5.624], [7.181, 2.926, 12.076], [9.37, 0.801, 9.002], [5.062, 9.721, 6.082], [4.737, 3.018, 6.168], [2.286, 0.317, 6.161], [1.471, 7.931, 7.43], [6.609, 5.971, 8.517], [3.157, 4.156, 7.898], [1.784, 4.534, 12.148], [9.706, 5.969, 11.356], [1.253, 8.15, 9.006], [5.749, 5.136, 12.249], [5.326, 6.929, 8.142], [5.747, 4.28, 6.359], [2.788, 4.87, 13.333], [3.699, 2.698, 7.357], [0.416, 8.726, 10.242], [4.661, 2.848, 11.083], [3.79, 0.089, 5.525], [5.708, 3.458, 12.224], [8.681, 3.822, 6.192], [6.807, 9.943, 8.511], [9.951, 10.026, 9.863], [4.107, 8.923, 11.701], [4.597, 8.189, 5.972], [6.177, 4.528, 7.91], [0.676, 4.201, 8.536], [3.831, 1.965, 10.031], [8.748, 3.639, 7.812], [8.982, 10.395, 5.304], [0.408, 5.44, 12.283], [6.845, 5.97, 10.061], [1.889, 9.407, 6.873], [8.011, 6.479, 7.796], [9.704, 2.217, 9.756], [7.735, 0.691, 9.044], [2.136, 4.051, 9.208], [4.516, 2.015, 8.576], [5.021, 3.107, 13.64], [9.978, 0.842, 7.521], [9.97, 1.032, 5.905], [5.452, 10.163, 7.621], [8.366, 7.775, 5.482], [2.337, 2.543, 9.755], [2.732, 6.909, 7.178], [1.505, 9.29, 11.296], [0.962, 0.732, 5.297], [2.681, 0.571, 12.775], [3.547, 0.413, 10.339], [1.564, 1.724, 13.332], [9.45, 2.54, 5.545], [2.49, 1.681, 7.035], [6.281, 7.654, 12.031], [7.912, 9.303, 5.822], [5.745, 9.098, 11.432], [6.309, 9.172, 9.865], [9.066, 6.73, 6.536], [6.815, 6.174, 11.637], [4.341, 6.862, 6.833], [4.889, 5.607, 5.928], [2.928, 10.028, 11.536], [9.337, 5.275, 5.854], [9.728, 3.739, 9.097], [6.244, 10.314, 12.301], [0.046, 7.358, 6.866], [2.273, 4.921, 10.58], [9.387, 4.879, 10.18], [7.828, 9.237, 7.456], [9.186, 9.266, 22.011], [3.678, 5.709, 19.834], [8.613, 4.382, 17.755], [-0.201, 0.516, 21.732], [6.518, 7.515, 23.102], [5.367, 2.265, 23.541], [3.927, 2.264, 22.022], [2.558, 9.257, 23.484], [1.149, 9.26, 19.536], [0.114, 5.766, 23.547], [9.77, 2.154, 16.133], [5.367, 5.769, 23.541], [3.609, 9.234, 19.881], [-0.235, 9.49, 15.96], [6.519, 4.016, 23.107], [2.557, 5.76, 23.495], [6.366, 5.906, 19.36], [-0.2, 4.014, 21.735], [9.184, 2.266, 22.014], [2.274, 7.574, 19.462], [2.521, 0.514, 21.536], [5.047, 4.014, 21.725], [2.558, 2.256, 23.5], [4.784, 2.449, 15.994], [9.185, 5.766, 22.01], [0.902, 0.546, 17.869], [0.115, 2.263, 23.551], [6.139, 4.222, 17.57], [8.857, 2.406, 19.73], [0.156, 0.957, 13.55], [9.062, 9.008, 19.788], [3.644, 3.734, 15.0], [-0.304, 5.758, 18.385], [3.914, 5.54, 15.801], [-0.258, 9.355, 18.067], [5.048, 7.512, 21.716], [3.93, 5.762, 22.021], [2.524, 7.502, 21.536], [7.806, 2.269, 23.479], [7.555, 7.599, 19.48], [6.313, 0.923, 17.578], [3.466, 3.946, 17.856], [1.267, 7.511, 23.12], [1.265, 4.011, 23.127], [7.775, 4.016, 21.522], [1.13, 2.236, 19.685], [4.583, 5.694, 17.97], [7.774, 0.52, 21.522], [6.515, 0.516, 23.105], [8.912, 5.746, 19.942], [2.354, 0.492, 19.41], [7.806, 9.266, 23.472], [2.205, 3.968, 19.47], [3.577, 0.702, 17.854], [7.392, 0.625, 19.282], [2.522, 4.003, 21.543], [0.116, 9.263, 23.548], [3.932, 9.262, 22.013], [0.695, 4.048, 17.938], [1.267, 0.512, 23.123], [1.361, 2.938, 12.242], [-0.197, 7.516, 21.726], [7.411, 4.079, 19.446], [5.367, 9.266, 23.534], [7.807, 5.769, 23.474], [1.145, 5.793, 19.766], [7.777, 7.513, 21.519], [6.527, 9.266, 19.313], [6.29, 2.408, 19.592], [5.045, 0.516, 21.72], [-0.271, 2.188, 18.174], [4.804, 2.254, 18.067], [5.984, 6.958, 16.979], [8.582, 7.094, 17.71], [0.717, 7.438, 17.771], [2.208, 7.626, 15.715], [8.369, 0.987, 12.196], [8.899, 0.453, 18.002], [3.388, 7.352, 17.804], [9.726, 0.587, 15.234], [7.327, 2.807, 15.695], [5.473, 6.932, 14.532], [7.375, 5.739, 16.914], [4.919, 9.255, 17.543], [2.245, 2.298, 14.659], [4.187, 8.838, 15.147], [4.826, 0.478, 14.372], [7.412, 5.364, 15.235], [3.646, 2.303, 19.887], [8.07, 0.673, 14.586]]}, "run_times": ["melt and quench of 2 cells with the learned potential PET-MAD, 64 runs (162 atoms): 2,042 to 5,028 s each on 4 vCPUs (AMD EPYC, Intel Xeon).", "r²SCAN relaxation, 128 runs (162 atoms): 118 to 1,230 s each on 16 vCPUs (AMD EPYC, Intel Xeon).", "HSE06 single point, 4 runs (162 atoms): 370 to 527 s each on 16 vCPUs (AMD EPYC)."]}